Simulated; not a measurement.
{"formula": "SrPaNb2O8", "space_group": "I-4", "property": "band gap", "method": {"name": "HSE06, without phonons or spin–orbit coupling", "program": "dft", "known_error": "We have no test on such magnets, and in our tests on four magnetic dioxides of actinides HSE06 missed the measured gap by 0.3 eV on average."}, "notes": ["Whether the gap is direct is judged in the zone of the magnetic cell, which is twice as large as the crystal's primitive cell and folds its bands.", "Spin–orbit coupling, which is left out, splits a partly filled f shell, and may change this gap markedly.", "The remaining notes are on the crystal's structure and ground state.", "Few compounds of Pa have been made, so a missing competing phase is likelier than usual.", "A partly filled 5f shell has several states in r²SCAN, and a calculation can end in one that is up to 0.1 eV per atom above the lowest, with another gap and another ranking of the magnetic orders.", "r²SCAN puts the filled 5f levels of protactinium too high and the empty ones too low, so the real gap may be much wider than r²SCAN's, as it was by 1.5 to 2 eV in our tests of three dioxides.", "r²SCAN can choose the wrong magnetic order, or give one to a crystal that really has none."], "caution": "The crystal's structure or ground state is in some doubt; see the notes after the results.", "structure": {"cell": {"a": 5.343, "c": 11.432}, "sites": [["Sr", "2a", 0, 0, 0], ["Pa", "2c", 0, 0.5, 0.25], ["Nb", "2b", 0, 0, 0.5], ["Nb", "2d", 0, 0.5, 0.75], ["O", "8g", 0.156, 0.2446, 0.4084], ["O", "8g", 0.1786, 0.7449, 0.8316]], "relaxed_in": "r²SCAN", "starting_structure": "a calculated one from the Alexandria database"}, "values": {"band_gap_eV": 2.29, "gap_type": "indirect", "least_direct_gap_eV": 2.33, "band_gap_with_spin_orbit_eV": null, "sizes_of_the_largest_moments_within_atomic_spheres_μB": {"Pa": 0.83}}, "ground_state": {"method": "r²SCAN", "program": "dft", "energy_above_hull_meV_per_atom": 56, "band_gap_eV": 0.64, "band_gap_with_spin_orbit_eV": 0.45, "magnetic_order": "antiferromagnetic"}, "notes_on_the_results": {"notes": ["HSE06 with spin–orbit coupling isn't set up here for magnets. The change that the coupling makes in r²SCAN would leave a gap of 2.09 eV, but what it does to this partly filled shell there needn't hold in HSE06.", "The remaining notes are on the crystal's structure and ground state.", "The ground state's moments on protactinium are the spins alone, without the orbital moments that spin–orbit coupling brings. The real moments on protactinium, and their order, may be quite different, or they may vanish."]}, "run_times": {"this_property": ["HSE06 single point with band energies, 2 runs (24 atoms, 3×3×3 k-mesh, bands at 9 k-points, spin-polarised): 8.1 to 12 min each on 16 vCPUs (Intel Xeon).", "PBEsol+U single point, 2 runs (24 atoms, 8 k-points, spin-polarised): 22 to 24 s each on 4 vCPUs (Intel Xeon).", "PBEsol+U search for the lowest filling of the orbitals (24 atoms, 8 k-points, spin-polarised, light settings): 40 s on 4 vCPUs (Intel Xeon).", "Together these used 5.5 vCPU-hours."]}}